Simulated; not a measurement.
{"formula": "Co2FeSe4", "space_group": "C2/m", "property": "altermagnetism and spin splitting", "method": {"name": "r²SCAN", "program": "dft", "known_error": "Its classing of a given order agreed with a second analysis for all 137 antiferromagnets in our tests, so it is as sure as the calculated order and structure."}, "notes": ["The remaining notes are on the crystal's structure and ground state.", "A non-collinear magnetic order, of which none was calculated, may be lower.", "Without a U, r²SCAN can turn an insulating sulfide or selenide with moments into a metal, as r²SCAN did GaV₄S₈ in our tests, though most such metals had no gap in HSE06 either.", "r²SCAN can give a metal moments that are too large, or that the real one lacks, and can choose the wrong order."], "values": {"is_altermagnet": false, "largest_spin_moment_within_a_sphere_μB": 3.15}, "structure": {"cell": {"a": 12.783, "b": 3.553, "c": 6.175, "beta": 119.62}, "sites": [["Co", "4i", 0.2551, 0, 0.2657], ["Fe", "2a", 0, 0, 0], ["Se", "4i", 0.1377, 0, 0.4657], ["Se", "4i", 0.363, 0, 0.0329]], "relaxed_in": "r²SCAN", "starting_structure": "a calculated one from the Materials Project"}, "ground_state": {"method": "r²SCAN", "program": "dft", "energy_above_hull_meV_per_atom": 64, "magnetic_order": "antiferromagnetic"}, "notes_on_the_results": {"notes": ["In the calculated order, spins are parallel out to 6.17 Å, and opposed in all of the Fe–Fe pairs at 6.57 Å and in all at 6.63 Å. The real crystal's pattern can be another.", "It isn't an altermagnet, since a translation takes one spin's atoms to the other's, which makes the two spins' bands the same at every k-point. None of the orders that were searched is one."]}}